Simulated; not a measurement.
{"formula": "CaMg2Al6O12", "space_group": "P-6", "property": "refractive index and optical absorption", "method": {"name": "r²SCAN by independent particles, moved to HSE06's gap, without excitons, local fields, phonons or spin–orbit coupling", "program": "dft", "known_error": "In our tests on 54 crystals with direct gaps over 1.2 eV, it missed the refractive index measured below the gap by 3% on average, while Abbe numbers were about a quarter too high, and absorption near the edge was often only half the measured."}, "notes": ["The remaining notes are on the crystal's structure and ground state.", "The gap in r²SCAN is typically 20 to 30% too narrow, by our tests."], "values": {"refractive_index_at_long_wavelengths": 1.73, "electronic_permittivity": 2.99, "refractive_index_at_589_nm": 1.74, "refractive_index_at_589_nm_by_polarisation": {"across c": 1.75, "along c": 1.73}, "birefringence_at_long_wavelengths": 0.012, "birefringence_at_589_nm": 0.014, "abbe_number": 78, "onset_of_direct_absorption_at_1_per_μm_eV": 5.62, "onset_above_band_gap_eV": 0.49, "onset_of_direct_absorption_at_10_per_μm_eV": 8.21, "direct_absorption_at_589_nm_per_μm": 0, "efficiency_of_an_ideal_solar_cell_0.5_μm_thick_by_direct_absorption_percent": 0.0}, "structure": {"cell": {"a": 8.752, "c": 2.8}, "sites": [["Ca", "1a", 0, 0, 0], ["Mg", "1c", "1/3", "2/3", 0], ["Mg", "1f", "2/3", "1/3", 0.5], ["Al", "3j", 0.0131, 0.3564, 0], ["Al", "3k", 0.3558, 0.3463, 0.5], ["O", "3j", 0.1088, 0.7982, 0], ["O", "3j", 0.5336, 0.4019, 0], ["O", "3k", 0.1297, 0.5303, 0.5], ["O", "3k", 0.2913, 0.1017, 0.5]], "relaxed_in": "r²SCAN", "starting_structure": "a calculated one from the Alexandria database"}, "ground_state": {"method": "r²SCAN", "program": "dft", "energy_above_hull_meV_per_atom": 65, "magnetic_order": "none"}, "notes_on_the_results": {"notes": ["Every transition is moved up by 1.26 eV, which makes the least direct gap 5.15 eV, as in HSE06. That is also its band gap, to within 0.02 eV.", "The transition across r²SCAN's least direct gap, at Γ, is weak: its Kane energy 2|p|²/m is 0.18 eV, as a mean over polarisations (0.27 across c and 0.00 along c). That is summed over the 2 transitions within about 0.03 eV of the lowest. The first transition at that point whose mean Kane energy is 1 eV or more lies 2.89 eV higher.", "Direct absorption that is under 1 per μm, but can still matter in a thick piece, begins at the least direct gap of 5.15 eV.", "Some polarisation reaches 1 per μm at 5.62 eV, and at 6.67 eV all of them do, a spread of 1.06 eV. By axis, it is first reached at 5.62 eV across c and 6.67 eV along c. In between, the strongest absorption falls back to 2.0 per μm, at 6.53 eV.", "Up to 12 eV, the mean ε₂, smoothed by 0.1 eV, has a peak of 2.7 at 10.2 eV.", "The onsets share the error of HSE06's gap. In our tests on crystals other than halides to which it gave 4 to 6 eV, HSE06 missed 14 measured band gaps by 0.4 eV on average, nearly always too narrow, and 28 edges of absorption by as much, either way."]}, "run_times": {"this_property": ["HSE06 single point with band energies (21 atoms, 63 k-points, bands at 2 k-points): 23 s on 16 vCPUs (AMD EPYC).", "r²SCAN single point with independent-particle optics, 2 runs (21 atoms, 160 k-points): 22 s (1 k-point for the optics, 37 empty bands) and 5.1 min (53 empty bands, k·p interpolation between the k-points) on 4 vCPUs (AMD EPYC).", "Together these used 28 vCPU-minutes."]}}